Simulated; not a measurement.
{"material": "amorphous SiO₂/largely crystalline HfO₂ with an oxide layer of 75% Nb and 25% Ge", "family": "dipole layers between amorphous silica and largely crystalline hafnia", "design": {"dopant": "Ge", "codopant": "Nb", "share": 75}, "added_cations_1e14_per_cm2": {"Ge": 1.81, "Nb": 5.44}, "method": "Learned potentials made this structure. NEP89 quenched the two films, and PET-MAD relaxed them, and then, with every mass set to 25 u, melted the middle of the stack at 5000 K, held it at 3200 K for 4.5 ps, cooled it to 1400 K in 9 ps and then to 100 K, and relaxed it. r²SCAN at 500 eV (PAW, Γ point, dipole correction) then relaxed it for up to 12 steps, towards 0.12 eV/Å. Atoms tagged 0 stayed where the potentials put them, and those tagged 2 moved as one body. The undoped stacks' and crystalline oxides' values were calculated beforehand in the DFT code, with the same PAW files. A threshold shift is the vacuum step of a blank, which is the same stack with a layer of HfO₂, less this stack's.", "check_against_measurements": "This method missed its check: for six elements, differences between mean shifts were 0.32 V off, where 0.25 was allowed and predicting no change gives 0.44. That supports a large change's direction, and not its size. The other quantities are unchecked. No measured shift was compared for Ge. No measured shift was compared for Nb.", "limits": "There is no silicon channel, gate metal or fixed charge, and the layer was put at the interface by hand. The potentials have no explicit long-range electrostatics. PET-MAD's energies favour large dipoles more than r²SCAN's do, so it probably exaggerates differences between layers. The slab's free faces can set its gap. The melt's height is fixed by an assumed volume for each oxide, which the added thickness mostly repeats.", "note": "This is one small glass. Its step scatters from glass to glass by 0.6 to 1.2 V, depending on the layer, so only the mean of many is a prediction. A state's shares are as the DFT code divides it among the atoms, and another division would give other shares.", "zero_of_the_shifts": "The blank only adds HfO₂ to HfO₂, which should shift nothing, yet its vacuum step lies 0.26 ± 0.05 V from that of the stack with no layer, for an unknown cause. So the zero of these shifts is unsure by about that much, and those from the blank were mostly more negative than the measured ones. This layer's mean shift is negative from the blank and positive from the stack with no layer, so the calculation doesn't show which way it moves a threshold.", "threshold_shift_of_all_cells_V": {"mean": -0.16, "standard_error": 0.061, "cells": 126, "mean_from_the_stack_with_no_layer": 0.1}, "r2SCAN": {"vacuum_step_hafnia_less_silica_eV": -2.29, "slab_gap_eV": 3.042, "highest_filled_state_shares": {"O": 0.95, "Si": 0.02, "Hf": 0.02, "Nb": 0.01, "Ge": 0.0}, "lowest_empty_state_shares": {"O": 0.3, "Si": 0.0, "Hf": 0.06, "Nb": 0.64, "Ge": 0.0}, "threshold_shift_V": 1.523, "largest_force_left_eV_per_angstrom": 0.106, "dopants": {"Ge": {"effective_coordination_number": 3.99, "oxygen_bond_angstrom": 1.736, "share_of_its_oxygens_on_Si": 1.0, "share_of_its_oxygens_on_Hf": 0.0}, "Nb": {"effective_coordination_number": 5.12, "oxygen_bond_angstrom": 1.951, "share_of_its_oxygens_on_Si": 0.26, "share_of_its_oxygens_on_Hf": 0.59}}, "Si_O_Si_bridges": 39, "oxygens_on_one_Si": 18, "O_O_bonds": 0}, "structure_from_the_learned_potentials": {"cell_angstrom": [10.5, 10.5, 30.0], "elements": "O Si Si O O Si Si O O Si O O O O O O Si Si O O O O O Si O O O O O Si O O Si Si Si O O O O O Si O Si O O Si O Si O O O O O O Si Si Si O Si O Si O O O O O Si Si Si O O O O O Hf O O O O O Hf O Hf O Hf O O O O Hf O O O O O Hf O Hf Hf O Hf O O Hf Hf O O O O Hf O O Hf O O Hf Hf O Hf Hf O Hf Hf O O O Hf O O O O Hf O Hf O O Hf Hf O O O O O O O O Nb Nb O O Nb O Ge O O Ge O O O O O O Nb O Nb O Nb O O O O", "tags": "100010010110110111110011000011111010011100101100100110011100101100100111222212212121221211222221122221211212112212211212111111212112211222111111111111111111111111111111111", "positions_angstrom": [[1.012, 4.678, 12.713], [0.858, 0.258, 6.748], [0.683, 7.931, 6.4], [0.767, 7.976, 8.03], [7.654, 1.161, 16.316], [5.648, 7.048, 6.654], [1.409, 3.101, 6.813], [4.592, 6.548, 10.152], [6.904, 7.275, 5.602], [3.964, 1.241, 11.41], [0.012, 9.339, 12.497], [8.52, 2.298, 8.275], [5.156, 0.164, 11.638], [5.411, 10.479, 15.433], [2.857, 6.079, 8.12], [2.468, 0.675, 11.806], [3.552, 4.409, 16.144], [7.582, 2.493, 12.762], [9.894, 6.335, 11.397], [1.896, 5.86, 10.468], [10.346, 3.455, 6.555], [1.143, 9.414, 5.866], [1.64, 2.903, 10.869], [0.959, 5.977, 11.777], [4.306, 6.373, 5.999], [8.108, 4.556, 7.054], [7.948, 8.412, 7.687], [8.141, 2.042, 5.802], [7.825, 9.856, 11.692], [8.06, 2.967, 9.79], [9.064, 4.057, 10.513], [1.552, 7.232, 12.581], [5.614, 6.544, 11.446], [8.178, 8.204, 6.066], [6.282, 9.538, 11.255], [1.36, 10.481, 8.271], [1.685, 6.778, 5.872], [3.734, 1.653, 9.837], [6.3, 9.448, 9.651], [2.437, 9.337, 13.486], [8.206, 0.493, 6.356], [6.148, 6.028, 7.803], [6.954, 0.413, 15.063], [6.993, 0.261, 7.451], [2.248, 5.361, 16.203], [1.524, 8.802, 12.206], [1.627, 2.932, 8.4], [8.802, 3.104, 6.879], [9.861, 9.401, 9.692], [5.395, 8.51, 7.384], [6.852, 3.969, 9.305], [7.588, 2.11, 11.123], [1.764, 8.906, 10.525], [9.749, 0.4, 6.87], [2.838, 5.842, 6.526], [2.675, 2.892, 9.634], [8.632, 5.647, 10.681], [4.769, 5.618, 12.484], [6.639, 9.308, 8.119], [1.596, 1.596, 6.18], [1.178, 1.708, 11.848], [2.412, 4.269, 6.24], [5.795, 8.112, 11.87], [6.568, 3.697, 13.084], [9.667, 7.594, 5.877], [8.064, 9.692, 5.361], [3.277, 5.727, 9.634], [0.899, 9.18, 9.121], [7.376, 5.182, 8.371], [8.431, 6.13, 9.146], [10.251, 1.161, 11.238], [3.664, 4.162, 9.639], [4.582, 6.514, 22.828], [4.252, 8.264, 24.638], [3.103, 10.014, 24.213], [7.061, 4.764, 24.592], [4.146, 4.154, 14.665], [9.505, 8.267, 24.636], [7.103, 10.018, 22.633], [7.444, 9.342, 14.908], [0.44, 1.264, 23.106], [3.085, 4.505, 20.155], [5.696, 4.764, 23.114], [8.595, 8.379, 20.831], [3.106, 3.014, 24.21], [1.808, 4.77, 24.589], [3.769, 6.849, 19.495], [7.109, 6.508, 22.631], [2.64, 1.543, 18.809], [7.37, 10.002, 20.503], [4.579, 3.014, 22.82], [4.578, 10.017, 22.828], [9.831, 6.518, 22.823], [1.807, 1.264, 24.579], [9.504, 4.77, 24.639], [1.83, 10.155, 20.454], [4.159, 8.757, 16.998], [8.359, 6.515, 24.216], [5.694, 1.266, 23.117], [9.502, 1.26, 24.634], [8.358, 3.015, 24.221], [6.016, 8.222, 20.762], [1.854, 3.018, 22.626], [1.816, 2.883, 20.405], [4.78, 4.971, 19.147], [7.11, 3.015, 22.634], [3.332, 1.424, 21.08], [9.83, 3.018, 22.83], [0.671, 1.26, 20.971], [8.593, 1.244, 18.05], [9.824, 10.014, 22.818], [7.063, 8.264, 24.584], [9.741, 4.594, 19.143], [1.854, 10.012, 22.625], [1.858, 6.514, 22.626], [7.16, 3.027, 20.47], [7.44, 6.529, 20.616], [4.248, 1.269, 24.638], [0.568, 6.314, 16.466], [3.106, 6.513, 24.214], [5.911, 4.862, 20.943], [9.938, 8.38, 19.162], [1.952, 6.318, 20.368], [5.366, 2.892, 19.202], [8.575, 9.833, 18.778], [8.259, 1.317, 20.257], [0.445, 4.768, 23.111], [9.202, 5.22, 17.194], [1.811, 8.266, 24.583], [0.754, 3.326, 18.733], [0.945, 8.173, 20.901], [8.358, 10.014, 24.215], [7.06, 1.269, 24.593], [4.95, 8.426, 18.848], [6.615, 8.335, 17.564], [4.251, 4.76, 24.633], [0.444, 8.268, 23.108], [5.692, 8.266, 23.114], [10.285, 5.439, 14.882], [5.907, 1.249, 21.07], [8.431, 4.62, 20.761], [8.259, 3.202, 18.665], [8.98, 3.103, 13.342], [6.474, 6.195, 18.776], [3.11, 2.953, 16.697], [8.912, 6.544, 19.263], [0.089, 3.721, 14.102], [1.609, 1.808, 16.993], [5.896, 10.386, 19.016], [6.976, 6.739, 15.664], [5.89, 8.507, 15.72], [0.644, 4.754, 20.915], [9.504, 10.056, 11.269], [1.53, 8.013, 15.84], [0.936, 9.6, 18.831], [4.866, 3.995, 13.115], [2.282, 0.311, 16.066], [4.644, 4.987, 17.184], [7.159, 5.973, 11.337], [0.851, 6.381, 18.678], [7.174, 1.217, 13.667], [1.029, 2.171, 13.361], [7.899, 6.658, 17.253], [10.414, 1.141, 17.512], [2.878, 9.095, 15.325], [4.424, 8.011, 14.669], [4.498, 1.152, 19.636], [3.667, 9.718, 19.768], [9.436, 7.781, 17.111], [4.215, 2.601, 12.28], [0.625, 2.948, 15.762]]}, "structure_after_r2SCAN": {"cell_angstrom": [10.5, 10.5, 30.0], "elements": "O Si Si O O Si Si O O Si O O O O O O Si Si O O O O O Si O O O O O Si O O Si Si Si O O O O O Si O Si O O Si O Si O O O O O O Si Si Si O Si O Si O O O O O Si Si Si O O O O O Hf O O O O O Hf O Hf O Hf O O O O Hf O O O O O Hf O Hf Hf O Hf O O Hf Hf O O O O Hf O O Hf O O Hf Hf O Hf Hf O Hf Hf O O O Hf O O O O Hf O Hf O O Hf Hf O O O O O O O O Nb Nb O O Nb O Ge O O Ge O O O O O O Nb O Nb O Nb O O O O", "tags": "100010010110110111110011000011111010011100101100100110011100101100100111222212212121221211222221122221211212112212211212111111212112211222111111111111111111111111111111111", "positions_angstrom": [[1.047, 4.584, 12.663], [0.858, 0.258, 6.748], [0.683, 7.931, 6.4], [0.767, 7.976, 8.03], [7.487, 0.94, 16.183], [5.648, 7.048, 6.654], [1.409, 3.101, 6.813], [4.648, 6.483, 10.122], [6.904, 7.275, 5.602], [4.007, 1.165, 11.318], [-0.006, 9.188, 12.47], [8.52, 2.298, 8.275], [5.177, 0.085, 11.597], [5.274, 10.264, 15.28], [2.857, 6.079, 8.12], [2.531, 0.625, 11.779], [3.436, 4.312, 15.919], [7.55, 2.38, 12.701], [9.957, 6.27, 11.35], [1.967, 5.774, 10.456], [10.346, 3.455, 6.555], [1.143, 9.414, 5.866], [1.698, 2.835, 10.849], [1.007, 5.888, 11.739], [4.306, 6.373, 5.999], [8.108, 4.556, 7.054], [7.948, 8.412, 7.687], [8.141, 2.042, 5.802], [7.849, 9.808, 11.701], [8.049, 2.946, 9.769], [9.068, 4.004, 10.51], [1.598, 7.135, 12.556], [5.663, 6.488, 11.42], [8.178, 8.204, 6.066], [6.316, 9.474, 11.249], [1.36, 10.481, 8.271], [1.685, 6.778, 5.872], [3.74, 1.564, 9.748], [6.336, 9.391, 9.654], [2.44, 9.275, 13.386], [8.206, 0.493, 6.356], [6.148, 6.028, 7.803], [6.81, 0.222, 14.904], [6.993, 0.261, 7.451], [2.149, 5.276, 15.816], [1.511, 8.691, 12.156], [1.627, 2.932, 8.4], [8.802, 3.104, 6.879], [9.861, 9.398, 9.68], [5.395, 8.51, 7.384], [6.852, 3.969, 9.305], [7.564, 2.042, 11.061], [1.766, 8.858, 10.504], [9.749, 0.4, 6.87], [2.838, 5.842, 6.526], [2.71, 2.835, 9.592], [8.672, 5.601, 10.664], [4.82, 5.555, 12.452], [6.639, 9.308, 8.119], [1.596, 1.596, 6.18], [1.246, 1.644, 11.834], [2.412, 4.269, 6.24], [5.833, 8.05, 11.861], [6.614, 3.633, 13.074], [9.667, 7.594, 5.877], [8.064, 9.692, 5.361], [3.331, 5.663, 9.599], [0.899, 9.18, 9.121], [7.376, 5.182, 8.371], [8.456, 6.102, 9.141], [10.307, 1.082, 11.28], [3.715, 4.096, 9.574], [4.441, 6.198, 22.56], [4.111, 7.948, 24.371], [2.962, 9.698, 23.945], [6.92, 4.448, 24.325], [4.08, 3.914, 14.501], [9.364, 7.951, 24.368], [6.962, 9.702, 22.365], [7.323, 9.166, 14.724], [0.299, 0.949, 22.838], [2.958, 4.193, 19.885], [5.555, 4.448, 22.846], [8.46, 8.086, 20.574], [2.965, 2.698, 23.942], [1.668, 4.454, 24.321], [3.654, 6.538, 19.283], [6.968, 6.192, 22.363], [2.542, 1.295, 18.576], [7.24, 9.706, 20.236], [4.438, 2.698, 22.552], [4.437, 9.701, 22.56], [9.69, 6.202, 22.555], [1.666, 0.949, 24.311], [9.363, 4.454, 24.371], [1.698, 9.838, 20.204], [4.039, 8.55, 16.815], [8.218, 6.199, 23.948], [5.553, 0.951, 22.85], [9.361, 0.944, 24.366], [8.217, 2.7, 23.953], [5.889, 7.91, 20.493], [1.713, 2.702, 22.359], [1.708, 2.576, 20.175], [4.659, 4.642, 18.886], [6.969, 2.699, 22.367], [3.212, 1.115, 20.84], [9.689, 2.703, 22.563], [0.548, 0.948, 20.706], [8.537, 0.958, 17.824], [9.683, 9.699, 22.55], [6.922, 7.948, 24.317], [9.625, 4.309, 18.882], [1.713, 9.696, 22.358], [1.717, 6.198, 22.358], [7.05, 2.735, 20.204], [7.336, 6.216, 20.356], [4.108, 0.953, 24.371], [0.468, 6.203, 16.197], [2.965, 6.198, 23.946], [5.78, 4.549, 20.687], [9.798, 8.098, 18.906], [1.831, 6.007, 20.1], [5.267, 2.595, 18.916], [8.448, 9.555, 18.528], [8.146, 1.02, 20.036], [0.304, 4.453, 22.844], [9.067, 4.927, 16.95], [1.67, 7.951, 24.315], [0.62, 2.979, 18.498], [0.819, 7.862, 20.632], [8.216, 9.698, 23.947], [6.919, 0.953, 24.326], [4.798, 8.125, 18.634], [6.473, 7.986, 17.38], [4.11, 4.444, 24.366], [0.303, 7.952, 22.84], [5.551, 7.95, 22.846], [10.104, 5.39, 14.651], [5.774, 0.955, 20.8], [8.32, 4.324, 20.515], [8.175, 2.902, 18.435], [8.984, 2.89, 13.272], [6.431, 5.771, 18.524], [2.954, 2.929, 16.614], [8.833, 6.25, 19.031], [0.049, 3.632, 13.995], [1.482, 1.704, 16.828], [5.758, 10.09, 18.764], [6.898, 6.522, 15.398], [5.781, 8.286, 15.526], [0.524, 4.446, 20.646], [9.526, 10.0, 11.274], [1.412, 7.946, 15.686], [0.795, 9.327, 18.58], [4.911, 3.913, 13.007], [2.257, 0.24, 15.9], [4.516, 4.942, 16.942], [7.21, 5.931, 11.338], [0.762, 6.072, 18.398], [7.044, 1.108, 13.57], [1.097, 2.114, 13.352], [7.77, 6.332, 16.988], [10.31, 0.86, 17.142], [2.802, 9.004, 15.212], [4.326, 7.819, 14.502], [4.374, 0.857, 19.385], [3.537, 9.437, 19.532], [9.302, 7.513, 16.89], [4.321, 2.546, 12.115], [0.484, 2.941, 15.699]]}, "run_times": ["melt and quench of 2 cells with the learned potential PET-MAD, 64 runs (171 atoms): 3,231 to 6,951 s each on 4 vCPUs (AMD EPYC).", "r²SCAN relaxation, 127 runs (171 atoms): 97 to 907 s each on 16 vCPUs (AMD EPYC, Intel Xeon).", "HSE06 single point, 4 runs (171 atoms): 388 to 1,281 s each on 16 vCPUs (AMD EPYC, Intel Xeon)."]}